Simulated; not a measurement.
{"formula": "Ca2NiIr3Ge4", "space_group": "P-4m2", "property": "magnetic ground state among collinear orders", "method": {"name": "r²SCAN", "program": "dft", "known_error": "On metals of V to Ni other than oxides and halides in our tests, it told rightly whether a magnet has a net moment or is an antiferromagnet in 82 of 96, made strong magnets' net moments 14% too large on average, and gave moments to 13 of 22 that have no magnetic order. Its competing phases and elements may have used any of our builds. Put on one zero, their energies agreed within 0.13 meV per atom in nine of ten, but about one magnetic run in fifty ended in another state."}, "notes": ["The moments are spins alone, and a site's is that within a sphere whose radius is about 0.4 of its atom's shortest bond.", "A label such as Ir1 counts that element's sites, in the structure's order.", "The values with spin–orbit coupling rest on a further run, with no atom moved and the spins started along c. All the others leave it out.", "The polarisation is averaged over about 0.1 eV.", "Moments that are too large can reverse the polarisation's sign, as they do in iron.", "In our tests r²SCAN made most magnetic metals' net moments too large, a few by over half. A weak moment can be several times too large, and even a large one may not be real."], "caution": "Some of these results are doubtful; see the notes after them.", "structure": {"cell": {"a": 4.165, "c": 10.195}, "sites": [["Ca", "2g", 0, 0.5, 0.2481], ["Ni", "1a", 0, 0, 0], ["Ir", "1b", 0.5, 0.5, 0], ["Ir", "2g", 0, 0.5, 0.6316], ["Ge", "1c", 0.5, 0.5, 0.5], ["Ge", "1d", 0, 0, 0.5], ["Ge", "2g", 0, 0.5, 0.8738]], "relaxed_in": "r²SCAN", "starting_structure": "a calculated one from the Alexandria database"}, "values": {"magnetic_order": "ferromagnetic", "kind_of_order_is_decided_in_this_method": false, "net_moment_μB_per_formula_unit": 0.48, "magnetisation_T": 0.032, "site_moments_μB": {"Ni": 0.33, "Ir1": 0.11}, "spin_polarisation_at_fermi_level_percent": 7, "with_spin_orbit": {"sizes_of_spin_moments_μB": {"Ni": 0.24}, "net_spin_moment_μB_per_formula_unit": 0.26}, "without_it_on_the_same_k_points": {"sizes_of_spin_moments_μB": {"Ni": 0.25}, "net_spin_moment_μB_per_formula_unit": 0.27}, "list_of_orders": [{"order": "parallel spins", "energy_meV_per_magnetic_atom": 0}, {"order": "spins opposed in none of the Ni–Ni pairs at 4.16 Å and all at 10.19 Å", "energy_meV_per_magnetic_atom": 2.0}, {"order": "spins opposed in all of the Ni–Ni pairs at 4.16 Å and none at 10.19 Å", "energy_meV_per_magnetic_atom": 3.5}, {"order": "no moments", "energy_meV_per_magnetic_atom": 12.0}]}, "ground_state": {"method": "r²SCAN", "program": "dft", "energy_above_hull_meV_per_atom": 69}, "notes_on_the_results": {"notes": ["By their coarse meshes of k-points, the list's energies can be several meV off.", "The magnetic order is undecided, since the lowest states are too close to rank with confidence. One of them has opposed spins and no net moment, and the values are for another. DFT often gives a metal weak moments that the real one lacks, so this one's may not be real.", "This is the lowest state found from eight collinear starts. The list's distances and energies, per Ni, are from rougher runs with fewer k-points, on the structure relaxed from parallel spins. With the full k-points, and relaxed only where that promised a gain, the best other state lies 0.4 meV per Ni higher.", "Its states at the Fermi level have no value with spin–orbit coupling, since the ground state and the further runs with it and without it don't all have the same net moment, which may or may not be the coupling's doing."]}}